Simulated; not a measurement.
{"series": "Capture at the levels of Hf_C in diamond", "what_changes": "the charge", "about": "These values are gathered from the members' own records, and the series may have further members that aren't given here. A pair of members is compared in the methods that have both. The methods disagree on it if two put it in opposite orders, each by more than any stated margin, and it's otherwise too close to tell if one is within that margin. Signs are counted likewise. A percentage is null where the mean size is within the margin. Agreement between methods doesn't show that they're right.", "quantities": [{"quantity": "the level above the valence band, in eV", "methods_and_checks": ["DFT, in supercells of 120 to 224 sites, with the screened hybrid HSE06, r²SCAN with 1/ε∞ of exact exchange (DD-r²SCAN), the middle-range hybrid HISS and plain r²SCAN. Each has its own band edges and its own curves, along the line between the two charges' minima. A small v is a vacancy. HSE06's levels passed their lab check, missing 55 measured ones, mostly in Si, Ge and GaN, by 0.13 eV on average (10% of the gap), while HISS's and r²SCAN's failed it. HSE06's differences within a host missed by 0.14 eV, nearly their own mean size, its only three in oxides were about 0.4 eV too shallow, and no gate oxide or silicon nitride was checked."], "members": [{"member": "(+1/0)", "HSE06": 0.51, "DD-r²SCAN": 0.63, "HISS": 0.76, "r²SCAN": 0.14}, {"member": "(0/-1)", "note": "It's outside the gap in r²SCAN.", "HSE06": 5.02, "DD-r²SCAN": 5.16, "HISS": 5.53, "r²SCAN": 4.38}], "agreement": {"margin": 0.03, "all methods": {"on_each_member's_sign": {"agree": 2, "disagree": 0}, "on_each_pair's_order": {"disagree": 0}}, "DD-r²SCAN against HSE06": {"on_each_member's_sign": {"agree": 2, "disagree": 0}, "on_each_pair's_order": {"disagree": 0}, "mean_difference": 0.13, "mean_absolute_difference_as_percent_of_the_mean_size": 4.7, "mean_absolute_difference_in_changes_between_members_as_percent_of_their_mean_size": 0.4}, "HISS against HSE06": {"on_each_member's_sign": {"agree": 2, "disagree": 0}, "on_each_pair's_order": {"disagree": 0}, "mean_difference": 0.38, "mean_absolute_difference_as_percent_of_the_mean_size": 13.7, "mean_absolute_difference_in_changes_between_members_as_percent_of_their_mean_size": 5.8}, "r²SCAN against HSE06": {"on_each_member's_sign": {"agree": 2, "disagree": 0}, "on_each_pair's_order": {"disagree": 0}, "mean_difference": -0.505, "mean_absolute_difference_as_percent_of_the_mean_size": 18.3, "mean_absolute_difference_in_changes_between_members_as_percent_of_their_mean_size": 6.0}}}, {"quantity": "the mean of the two charges' relaxation energies, in eV", "methods_and_checks": ["DFT, in supercells of 120 to 224 sites, with the screened hybrid HSE06, r²SCAN with 1/ε∞ of exact exchange (DD-r²SCAN), the middle-range hybrid HISS and plain r²SCAN. Each has its own band edges and its own curves, along the line between the two charges' minima. A small v is a vacancy. These missed their lab check: 20 in HSE06, mostly in GaN, were too large by 0.17 eV on average (53% of their mean), as an offset and not a factor, though changes within a host were good to 28%."], "members": [{"member": "(+1/0)", "HSE06": 0.31, "DD-r²SCAN": 0.29, "HISS": 0.32, "r²SCAN": 0.24}, {"member": "(0/-1)", "note": "r²SCAN's rests on an extended curve.", "HSE06": 0.35, "DD-r²SCAN": 0.34, "HISS": 0.38}]}]}